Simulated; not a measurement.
{"formula": "Hf4CNS2", "space_group": "P-3m1", "property": "optical response and colour of a metal", "method": {"name": "r²SCAN", "program": "dft", "known_error": "In our tests on 21 metals, its reflectance near 633 nm missed the measured one by 4 percentage points in the median, but by 19 to 28 in copper, TiN and AuAl₂, and in an earlier test by 38 in VN."}, "notes": ["The spectrum is that of independent particles, without local fields or spin–orbit coupling. The free electrons' damping isn't calculated, but taken as 0.1 eV. The transitions between bands are smeared by 0.1 eV, and their lifetimes, which would smooth peaks and dips, are left out.", "A reflectance is a flat surface's at normal incidence, and the colour is that of its mirror reflection in daylight. They and ε are means over polarisations. The film is free-standing and has that mean ε, and the sunlight is AM1.5G. The sphere is far smaller than the wavelength, and a value for a range is a mean over photon energy.", "The lowest plasmon is taken as the first energy at which ε₁ rises through zero with an ε₂ under 2, or under 5 if that zero is sharp. The strongest peak of energy loss can lie far higher. Over 8 eV ε₁ often grazes zero, so the plasmon can be many eV wide, and another zero could have counted. Its energy hasn't been tested against measurement."], "structure": {"cell": {"a": 3.366, "c": 11.908}, "sites": [["Hf", "2d", "1/3", "2/3", 0.1004], ["Hf", "2d", "1/3", "2/3", 0.4032], ["C", "1a", 0, 0, 0], ["N", "1b", 0, 0, 0.5], ["S", "2d", "1/3", "2/3", 0.7457]], "relaxed_in": "r²SCAN", "starting_structure": "a calculated one from the Open Quantum Materials Database"}, "values": {"unscreened_plasma_energy_of_free_electrons_eV": 4.52, "least_unscreened_plasma_energy_over_polarisations_eV": 3.2, "polarisation_of_plasmon_and_onset": "across c", "lowest_plasmon_eV": 21.34, "interband_onset_eV": null, "reflectance_percent": {"450 nm": 47, "550 nm": 53, "633 nm": 55, "650 nm": 55}, "permittivity_at_633_nm": {"ε1": -2.5, "ε2": 17}, "interband_ε2": {"0.5 eV": 37, "0.75 eV": 23, "1 eV": 20, "1.25 eV": 26, "1.5 eV": 23, "2 eV": 16, "3 eV": 11, "5 eV": 5.9}, "plasmonic_quality_−ε1/ε2_at_633_nm": 0.15, "colour_CIELAB": {"L*": 78, "a*": 0, "b*": 6, "C*": 6}, "sunlight_absorbed_by_an_opaque_piece_percent": 43, "daylight_through_a_10_nm_film_percent": 32, "width_of_hyperbolic_range_eV": 0.0, "absorption_of_a_small_sphere_in_water_um2_per_um3": {"400 to 700 nm": 21, "700 to 1350 nm": 5.5}, "mean_interband_ε2_from_800_to_2500_nm": 24}, "ground_state": {"method": "r²SCAN", "program": "dft", "energy_above_hull_meV_per_atom": 79, "magnetic_order": "none"}, "notes_on_the_results": {"notes": ["The free electrons' plasma energy is 4.52 eV (5.0 across c and 3.2 along c). The plasmon is given for light polarised across c, where the crystal conducts best. That polarisation's ε₁ first rises through zero at 3.40 eV, but with an ε₂ of 5.8 that is too damped to count as a plasmon. The lowest zero that is sharp, or has little loss, is the plasmon at 21.34 eV.", "For light polarised across c, the ε₂ of the transitions between bands is already over 1 at 0.3 eV, the lowest energy that is looked at, so no onset is given. A clear window, in which it stays under 1 just above the plasmon, is looked for only where the plasmon lies under 5 eV.", "At 633 nm, by axis, ε is −5.8 + 17i across c and 4.3 + 17i along c. Depending on the polarisation, it reflects 59% across c and 47% along c, a contrast of 12 points.", "Between 0.5 and 5 eV, a small sphere of it in water absorbs with its most prominent peak at 4.00 eV, where its cross-section for each volume is 43 μm² per μm³ and ε is −1.2 + 8.9i for the polarisation that absorbs most. The sphere's plasmon needs ε₁ near −3.5 and a small ε₂.", "From 0.81 eV to 3.22 eV, ε₁ is negative for one polarisation and positive for another, and that is the widest of several such stretches. But to count as hyperbolic it has to be larger in size than ε₂ in both, and no such range is 0.05 eV wide. Within that stretch it comes nearest at 2.26 eV, where ε is −5.6 + 12i across c and 6.8 + 15i along c."]}, "run_times": {"this_property": ["r²SCAN single point with independent-particle optics (8 atoms, 676 k-points, 121 bands, k·p interpolation between the k-points): 85 s on 4 vCPUs (Intel Xeon)."]}}